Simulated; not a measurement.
{"formula": "K2S2O6", "space_group": "P321", "property": "Raman spectrum", "method": {"name": "harmonic modes at Γ, from force constants, Born charges and Raman tensors by perturbation theory in r²SCAN, with Placzek's formula for a powder's areas at 532 nm and 300 K, off resonance", "program": "The DFT code, with our own scripts for the modes, their symmetries and their areas", "known_error": "In our tests on 40 insulators, half of 110 measured Raman lines were met within 1.4%, and nine in ten within 7%; the line of largest area was the one that is measured strongest in 8 of 10 crystals (whose spectra we took from memory), and no efficiency was set against a measured one."}, "notes": ["Strongest means of largest area. Widths aren't calculated, and a narrow line may stand taller.", "Only a few kinds of bond are examined in naming a mode's motion, so it may also stretch others.", "Stability away from Γ wasn't calculated.", "The remaining notes are on the crystal's structure and ground state.", "The gap in r²SCAN is typically 20 to 30% too narrow, by our tests."], "caution": "Some of these results are doubtful; see the notes after them.", "structure": {"cell": {"a": 9.767, "c": 6.305}, "sites": [["K", "3e", 0.2902, 0, 0], ["K", "3f", 0.616, 0, 0.5], ["S", "2c", 0, 0, 0.3261], ["S", "2d", "1/3", "2/3", 0.2378], ["S", "2d", "1/3", "2/3", 0.8942], ["O", "6g", 0.0257, 0.8702, 0.7345], ["O", "6g", 0.1672, 0.6005, 0.8382], ["O", "6g", 0.2073, 0.5088, 0.2984]], "relaxed_in": "r²SCAN", "starting_structure": "a measured one from the Crystallography Open Database"}, "values": {"lines_allowed_by_symmetry": 43, "strongest_line_cm-1": 275, "strongest_line_percent_of_area": 33, "strongest_line_efficiency_1e-9_per_cm_per_sr": 89, "total_efficiency_1e-9_per_cm_per_sr": 270, "lines": [{"frequency_cm-1": 30, "symmetry": "A1", "area_percent_of_strongest": null, "kinetic_energy_and_motion": "O 79%; turns SO₃ groups"}, {"frequency_cm-1": 62, "symmetry": "E", "area_percent_of_strongest": 3, "kinetic_energy_and_motion": "O 54%, S 23%, K 22%; shifts SO₃ groups"}, {"frequency_cm-1": 64, "symmetry": "A1", "area_percent_of_strongest": 6, "kinetic_energy_and_motion": "O 80%; turns SO₃ groups"}, {"frequency_cm-1": 68, "symmetry": "E", "area_percent_of_strongest": 2, "kinetic_energy_and_motion": "O 49%, K 34%, S 17%"}, {"frequency_cm-1": 79, "symmetry": "E", "area_percent_of_strongest": "<1", "kinetic_energy_and_motion": "O 68%, S 26%; shifts SO₃ groups"}, {"frequency_cm-1": 90, "symmetry": "E", "area_percent_of_strongest": 1, "kinetic_energy_and_motion": "O 51%, S 26%, K 23%; shifts SO₃ groups"}, {"frequency_cm-1": 95, "symmetry": "E", "area_percent_of_strongest": 2, "kinetic_energy_and_motion": "O 51%, K 29%, S 19%; shifts SO₃ groups"}, {"frequency_cm-1": 95, "symmetry": "A1", "area_percent_of_strongest": "<1", "kinetic_energy_and_motion": "O 68%, S 16%, K 15%"}, {"frequency_cm-1": 115, "symmetry": "E", "area_percent_of_strongest": 1, "kinetic_energy_and_motion": "K 82%"}, {"frequency_cm-1": 119, "symmetry": "E", "area_percent_of_strongest": 7, "kinetic_energy_and_motion": "K 75%, O 17%"}, {"frequency_cm-1": 122, "symmetry": "A1", "area_percent_of_strongest": 2, "kinetic_energy_and_motion": "O 81%, K 18%; turns SO₃ groups"}, {"frequency_cm-1": 124, "symmetry": "E", "area_percent_of_strongest": 3, "kinetic_energy_and_motion": "K 86%"}, {"frequency_cm-1": 126, "symmetry": "A1", "area_percent_of_strongest": "<1", "kinetic_energy_and_motion": "K 55%, O 41%"}, {"frequency_cm-1": 128, "symmetry": "E", "area_percent_of_strongest": "<1", "kinetic_energy_and_motion": "K 68%, O 21%"}, {"frequency_cm-1": 140, "symmetry": "E", "area_percent_of_strongest": "<1", "kinetic_energy_and_motion": "K 68%, O 23%"}, {"frequency_cm-1": 152, "symmetry": "E", "area_percent_of_strongest": "<1", "kinetic_energy_and_motion": "K 68%, O 23%"}, {"frequency_cm-1": 165, "symmetry": "A1", "area_percent_of_strongest": 1, "kinetic_energy_and_motion": "K 90%"}, {"frequency_cm-1": 214, "symmetry": "E", "area_percent_of_strongest": 1, "kinetic_energy_and_motion": "O 95%; turns SO₃ groups"}, {"frequency_cm-1": 217, "symmetry": "E", "area_percent_of_strongest": "<1", "kinetic_energy_and_motion": "O 96%; turns SO₃ groups"}, {"frequency_cm-1": 237, "symmetry": "E", "area_percent_of_strongest": 1, "kinetic_energy_and_motion": "O 97%; turns SO₃ groups"}, {"frequency_cm-1": 275, "symmetry": "A1", "area_percent_of_strongest": 100, "kinetic_energy_and_motion": "O 74%, S 25%; shifts SO₃ groups"}, {"frequency_cm-1": 282, "symmetry": "A1", "area_percent_of_strongest": 15, "kinetic_energy_and_motion": "O 73%, S 26%; shifts SO₃ groups"}, {"frequency_cm-1": 302, "symmetry": "E", "area_percent_of_strongest": 12, "kinetic_energy_and_motion": "O 87%; turns SO₃ groups"}, {"frequency_cm-1": 313, "symmetry": "E", "area_percent_of_strongest": 27, "kinetic_energy_and_motion": "O 88%; turns SO₃ groups"}, {"frequency_cm-1": 315, "symmetry": "E", "area_percent_of_strongest": 1, "kinetic_energy_and_motion": "O 87%; turns SO₃ groups"}, {"frequency_cm-1": 510, "symmetry": "E", "area_percent_of_strongest": "<1", "kinetic_energy_and_motion": "O 85%; bends SO₃ groups"}, {"frequency_cm-1": 514, "symmetry": "E", "area_percent_of_strongest": "<1", "kinetic_energy_and_motion": "O 86%; bends SO₃ groups"}, {"frequency_cm-1": 516, "symmetry": "E", "area_percent_of_strongest": 4, "kinetic_energy_and_motion": "O 87%; bends SO₃ groups"}, {"frequency_cm-1": 539, "symmetry": "E", "area_percent_of_strongest": 8, "kinetic_energy_and_motion": "O 77%, S 22%; bends SO₃ groups"}, {"frequency_cm-1": 540, "symmetry": "E", "area_percent_of_strongest": "<1", "kinetic_energy_and_motion": "O 77%, S 23%; bends SO₃ groups"}, {"frequency_cm-1": 540, "symmetry": "E", "area_percent_of_strongest": 3, "kinetic_energy_and_motion": "O 78%, S 22%; bends SO₃ groups"}, {"frequency_cm-1": 545, "symmetry": "A1", "area_percent_of_strongest": "<1", "kinetic_energy_and_motion": "S 54%, O 46%; bends SO₃ groups"}, {"frequency_cm-1": 692, "symmetry": "A1", "area_percent_of_strongest": 25, "kinetic_energy_and_motion": "S 52%, O 48%; bends SO₃ groups"}, {"frequency_cm-1": 693, "symmetry": "A1", "area_percent_of_strongest": 2, "kinetic_energy_and_motion": "S 52%, O 48%; bends SO₃ groups"}, {"frequency_cm-1": 986, "symmetry": "A1", "area_percent_of_strongest": "<1", "kinetic_energy_and_motion": "O 94%; stretches S–O symmetrically"}, {"frequency_cm-1": 1087, "symmetry": "A1", "area_percent_of_strongest": 19, "kinetic_energy_and_motion": "O 79%, S 21%; stretches S–O symmetrically"}, {"frequency_cm-1": 1090, "symmetry": "A1", "area_percent_of_strongest": 35, "kinetic_energy_and_motion": "O 79%, S 21%; stretches S–O symmetrically"}, {"frequency_cm-1": 1205, "symmetry": "E", "area_percent_of_strongest": 4, "kinetic_energy_and_motion": "O 56%, S 44%; stretches S–O antisymmetrically"}, {"frequency_cm-1": 1210, "symmetry": "E", "area_percent_of_strongest": 5, "kinetic_energy_and_motion": "O 56%, S 44%; stretches S–O antisymmetrically"}, {"frequency_cm-1": 1212, "symmetry": "E", "area_percent_of_strongest": 6, "kinetic_energy_and_motion": "O 56%, S 44%; stretches S–O antisymmetrically"}, {"frequency_cm-1": 1234, "symmetry": "E", "area_percent_of_strongest": 1, "kinetic_energy_and_motion": "O 56%, S 44%; stretches S–O antisymmetrically"}, {"frequency_cm-1": 1255, "symmetry": "E", "area_percent_of_strongest": 3, "kinetic_energy_and_motion": "O 56%, S 44%; stretches S–O antisymmetrically"}, {"frequency_cm-1": 1270, "symmetry": "E", "area_percent_of_strongest": 2, "kinetic_energy_and_motion": "O 56%, S 44%; stretches S–O antisymmetrically"}], "optical_modes_by_where_symmetry_allows_them": {"Raman": "14A1", "infrared": "15A2", "Raman and infrared": "29E"}, "mean_electronic_permittivity": 2.19}, "ground_state": {"method": "r²SCAN", "program": "dft", "energy_above_hull_meV_per_atom": 27, "magnetic_order": "none"}, "notes_on_the_results": {"notes": ["Its lines under 50 cm⁻¹ aren't counted among the strongest, in the shares or in the efficiencies. They lie close to the laser's own line, and their areas go nearly as the inverse square of an unsure frequency. As calculated, and in percent of the strongest line above 50 cm⁻¹, the area is 5 at 30 cm⁻¹.", "In the vibration at 275 cm⁻¹, with the largest move of an atom taken as 0.1 Å, the first-order changes of length include +0.06 to +0.14 Å for S–S (2.17 to 2.19 Å long, and changing most at 2.17) and −0.08 to +0.07 Å for K–O (2.74 to 3.15 Å long, and changing most at 2.74).", "For the three strongest lines above 50 cm⁻¹, the sites with at least 15% of the kinetic energy are: O2 (35%) and O3 (32%) in the A1 line at 275 cm⁻¹; O2 (43%) and O3 (35%) in the A1 line at 1090 cm⁻¹; O2 (47%) and O3 (41%) in the E line at 313 cm⁻¹. An element's sites are numbered in the structure's order.", "The lowest frequency is too near zero to tell whether the crystal would distort, since for such a vibration a real one under 29 cm⁻¹ can't be told from an imaginary one.", "Polar modes are given at their transverse frequencies, with only the Raman area that is scattered within about 15 cm⁻¹ of those. Their longitudinal and oblique waves scatter at other frequencies, up to 1286 cm⁻¹, and are left out of the lines, the total and the shares.", "An imaginary mode, A2 at 27i cm⁻¹, isn't Raman-active, and so isn't among the lines."]}, "run_times": {"this_property": ["r²SCAN DFPT Γ-point phonons, permittivity and Born charges with their ground state (30 atoms, 36 k-points, further k-points of its own for the field's response): 84 s on 16 vCPUs (AMD EPYC).", "r²SCAN DFPT Raman tensors and χ⁽²⁾ with their ground state (30 atoms, 12 k-points, further k-points of its own for the field's response): 1.7 min on 16 vCPUs (Intel Xeon).", "Together these used 50 vCPU-minutes."]}}